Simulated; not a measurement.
{"formula": "HfRhAs", "space_group": "F-43m", "property": "infrared spectrum", "method": {"name": "r²SCAN, from the harmonic vibrations at Γ and the Born charges", "program": "dft", "known_error": "In our tests of r²SCAN on 200 measured infrared and Raman lines of 41 crystals, half of the frequencies were within 1.6% and nine in ten within 7%, soft ones worst, but no intensity was compared with a measurement."}, "notes": ["By symmetry, the optical modes are 2T2, seen in both Raman and infrared spectra.", "Only a few kinds of bond are examined in naming a mode's motion, so it may also stretch others.", "The lines are at their harmonic, transverse frequencies. Stability away from Γ wasn't calculated. Intensities are areas, averaged over directions and for a mole of the formula as it's written. A relative one has the largest as 100. Only the main shares of the kinetic energy are given.", "The values leave out spin–orbit coupling."], "values": {"infrared_active_lines": 2, "strongest_line_cm-1": 211, "its_intensity_km_per_mol": 644, "total_intensity_km_per_mol": 716, "highest_polar_longitudinal_frequency_cm-1": 240, "lines": [{"frequency_cm-1": 176, "symmetry": "T2", "relative_intensity": 11, "raman_active": true, "kinetic_energy": "As 58%, Hf 39%"}, {"frequency_cm-1": 211, "symmetry": "T2", "relative_intensity": 100, "raman_active": true, "kinetic_energy": "Rh 68%, As 21%", "motion": "stretches Rh–As"}]}, "structure": {"cell": {"a": 6.045}, "sites": [["Hf", "4a", 0, 0, 0], ["Rh", "4c", 0.25, 0.25, 0.25], ["As", "4b", 0.5, 0.5, 0.5]], "relaxed_in": "r²SCAN", "starting_structure": "a calculated one from the Alexandria database"}, "ground_state": {"method": "r²SCAN", "program": "dft", "energy_above_hull_meV_per_atom": 0, "magnetic_order": "none"}, "notes_on_the_results": {"notes": ["The Born charges, as means over directions and each element's atoms, are 3.39 for Hf, −4.20 for Rh and 0.82 for As. A flat surface's strongest phonon polariton, at which the permittivity is −1, lies at 238 cm⁻¹.", "The remaining notes are on the crystal's structure and ground state.", "At its size, the gap in r²SCAN is typically 20 to 40% too narrow, by our tests, and can be under half the real one."]}, "run_times": {"this_property": ["r²SCAN DFPT Γ-point phonons, permittivity and Born charges with their ground state (3 atoms, 9×9×9 k-mesh, 12×12×12 k-mesh for the density and further k-points of its own for the field's response): 45 s on 4 vCPUs (Intel Xeon)."]}}